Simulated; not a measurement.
{"formula": "Hf2Nb2Rh", "space_group": "I4/mmm", "property": "plasma frequency and Fermi velocity", "method": {"name": "r²SCAN", "program": "The DFT code and BoltzTraP2 26.3.1", "known_error": "In our tests on 28 metals, its plasma frequencies missed the measured ones by 13% in the median and were mostly too high, most of all in the magnets Fe and FeSn, at 1.7 and 2.6 times the measured."}, "notes": ["BoltzTraP2 interpolated the bands from 528 irreducible k-points. The sums over the Fermi surface are at 300 K, without spin–orbit coupling. The plasma frequency is Drude's, unscreened. All electrons are taken to have one mean free path λ, which isn't calculated. Correlations that make electrons heavier are left out."], "values": {"plasma_frequency_eV": 4.88, "rms_fermi_velocity_1e5_m_per_s": 4.26, "resistivity_times_mean_free_path_1e-16_ohm_m2": 9.2, "lowest_plasma_frequency_eV": 3.06, "highest_plasma_frequency_eV": 5.57, "resistivity_times_mean_free_path_along_best_axis_1e-16_ohm_m2": 7.09, "resistivity_times_mean_free_path_along_worst_axis_1e-16_ohm_m2": 22.7}, "structure": {"cell": {"a": 3.312, "c": 16.665}, "sites": [["Hf", "4e", 0, 0, 0.4033], ["Nb", "4e", 0, 0, 0.2049], ["Rh", "2a", 0, 0, 0]], "relaxed_in": "r²SCAN", "starting_structure": "a calculated one from the Alexandria database"}, "ground_state": {"method": "r²SCAN", "program": "dft", "energy_above_hull_meV_per_atom": 0, "magnetic_order": "none"}, "notes_on_the_results": {"notes": ["The plasma frequency is 5.57 eV in the ab plane and 3.06 along c, with a root mean square of 4.88. On their own k-mesh, these sums have 0.92 states per eV and atom at the Fermi level.", "The resistivity times λ is 7.09 × 10⁻¹⁶ Ω m² in the ab plane and 22.7 along c, with a harmonic mean of 9.20."]}, "run_times": {"this_property": ["r²SCAN single point with band energies, 4 runs (5 atoms, 576 k-points): from 11 s (bands at 87 k-points) to 25 s (bands at 320 k-points) on 4 vCPUs (AMD EPYC), summing to 73 s.", "r²SCAN single point with band energies (5 atoms, 576 k-points, bands at 528 k-points): 9 s on 16 vCPUs (AMD EPYC).", "BoltzTraP2, band interpolation and Boltzmann transport, 3 runs (5 atoms, 6 bands): from 4 s (87 irreducible k-points) to 6 s (528 irreducible k-points) on 4 vCPUs (Intel Xeon), summing to 15 s.", "Together these used 8.3 vCPU-minutes."]}}